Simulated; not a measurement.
{"material": "amorphous Zn₄₅In₃₉W₁₆ oxide", "family": "amorphous oxide semiconductors", "design": {"base": "Zn", "second": "In", "second_percent": 39, "third": "W", "third_percent": 16, "fourth": null, "fourth_percent": 0}, "nominal_atomic_percent": {"In": 15.51, "O": 60.24, "W": 6.36, "Zn": 17.89}, "method": "One cell of this glass, which learned potentials quenched from the melt and DFT then relaxed. One cell's values scatter about the glass's. Springs kept the hot anions from pairing. So fast a quench leaves more disorder than a real glass has, and the composition may really crystallise or unmix. VASP then calculated the cells in r²SCAN+rVV10 at one k-point, without spin. A cell counts as relaxed if no force is over 0.15 eV/Å. A learned potential proposes how the ions follow a strain or a field, and directions in which it slides are pinned. That can leave one cell's modulus a fifth too high. The moduli are Voigt's averages, an upper bound. Neighbours are counted within 1.32 times the cation's usual distance to its three nearest anions, and their means are over the cations. The mean bond length averages each kind of bond's median. The formation energy is from the elements' crystals and molecules, whose runs had their own cutoff and k-meshes, with no correction. The electrons' responses are plain r²SCAN's. The spectrum is of independent electrons on a finer mesh, with the empty bands raised by HSE06's shift. Tauc's line is fitted where α is 30,000 to 200,000 per cm, and no gap is given where it ends well below the cells' lowest transitions. The index is at 633 nm, from ε∞ in a finite field, with that spectrum's dispersion.", "check_against_measurements": {"summary": "Against measurements on dense films and bulk glasses of oxides and oxynitrides, this method's mean error, and its root-mean-square error in a change, were: density 1% low and 5% (45 cases); Young's modulus 18% low and 21% (29 cases); index 1% high and 3% (34 cases); dielectric constant κ 3% low and 37% (76 cases); Tauc gap 13% low and 23% (31 cases, and 1 with no value). Over amorphous materials of all sorts, they were 1% high and 2% for 50 bond lengths, and 1% high and 13% for 53 coordination numbers. No formation energy or thermal conductivity was compared.", "properties": {"density": {"bar": "met", "least_change_taken_as_resolved": "12%"}, "Young's modulus": {"bar": "missed, with an error in a change of 21% (23% among films), against a bar of 11% and 64% for predicting no change", "least_change_taken_as_resolved": "26%"}, "refractive index": {"bar": "missed, with an error in a change of 4.1% among films, against a bar of 3.5% and 19% for predicting no change", "least_change_taken_as_resolved": "7%"}, "dielectric constant κ": {"bar": "missed, with an error in a change of 37% (45% among films), against a bar of 15% and 90% for predicting no change", "least_change_taken_as_resolved": "57%"}, "mean bond length": {"bar": "missed, with an error in a change of 2.7% among films, against a bar of 2% and 22% for predicting no change", "least_change_taken_as_resolved": "4%"}, "mean coordination number": {"bar": "missed, with an error in a change of 13% (15% among films), against a bar of 10% and 69% for predicting no change", "least_change_taken_as_resolved": "17%"}}}, "atoms_in_the_cell": {"In": 16, "O": 60, "W": 6, "Zn": 18}, "density_g_per_cm3": 6.703, "youngs_modulus_gpa": 77.706, "mean_coordination": 5.125, "mean_bond_length_angstrom": 2.055, "formation_energy_ev_per_atom": -1.817, "bulk_modulus_gpa": 93.434, "shear_modulus_gpa": 28.539, "failures": [], "structure_from_the_learned_potential": {"cubic_cell_side_angstrom": 10.828, "positions_angstrom": {"In": [[10.63, 2.707, 9.695], [4.187, 3.812, 7.456], [5.274, 9.979, 10.798], [1.635, 1.403, 6.65], [6.828, 2.036, 7.596], [6.78, 5.753, 7.416], [1.04, 6.812, 4.158], [9.934, 8.952, 10.057], [5.951, 2.223, 1.905], [3.891, 8.492, 2.734], [10.302, 10.782, 1.851], [9.321, 7.376, 2.432], [7.728, 0.503, 4.877], [4.13, 5.952, 10.14], [7.5, 9.232, 7.834], [4.699, 0.625, 5.123]], "O": [[8.409, 5.095, 8.893], [2.7, 4.389, 6.097], [6.065, 6.171, 9.489], [10.65, 6.827, 10.243], [7.312, 7.569, 6.516], [3.458, 0.096, 9.591], [3.463, 9.448, 0.919], [1.238, 9.023, 8.818], [3.29, 10.626, 6.597], [6.15, 3.915, 8.241], [0.903, 10.406, 5.725], [1.941, 8.528, 3.374], [5.153, 2.444, 6.185], [0.425, 1.136, 8.389], [4.354, 3.523, 3.397], [6.265, 0.092, 6.79], [10.068, 7.883, 4.464], [8.312, 4.948, 5.917], [2.923, 2.289, 8.165], [1.608, 3.824, 2.969], [3.773, 10.538, 3.494], [3.639, 6.018, 7.93], [2.629, 2.084, 4.905], [4.543, 7.87, 5.881], [1.823, 1.959, 10.628], [8.611, 10.396, 9.301], [10.669, 2.535, 5.989], [0.64, 9.83, 0.347], [5.235, 5.276, 5.945], [0.179, 6.303, 2.336], [9.271, 10.736, 3.62], [5.424, 1.638, 9.4], [5.689, 9.162, 8.96], [10.736, 5.056, 4.983], [6.693, 0.366, 0.974], [4.129, 1.743, 0.973], [8.482, 7.718, 9.176], [2.978, 5.831, 4.272], [8.849, 10.293, 6.468], [1.267, 0.838, 2.539], [6.208, 1.659, 3.844], [8.994, 9.094, 1.308], [7.871, 6.164, 1.207], [6.706, 4.478, 3.24], [8.591, 2.175, 8.829], [0.214, 4.547, 8.643], [1.952, 7.336, 6.16], [5.176, 7.054, 3.381], [9.708, 1.564, 0.642], [5.227, 5.513, 1.16], [3.902, 3.864, 9.949], [6.523, 9.772, 4.047], [9.316, 3.249, 3.461], [10.781, 3.946, 0.611], [2.501, 6.67, 0.237], [7.648, 7.029, 3.634], [6.133, 8.359, 1.132], [10.146, 6.849, 7.24], [7.331, 3.179, 0.661], [7.981, 2.459, 5.758]], "W": [[3.562, 6.413, 6.122], [3.696, 2.03, 9.913], [6.418, 6.018, 2.41], [2.845, 3.797, 4.232], [9.965, 5.986, 8.756], [9.574, 3.699, 5.172]], "Zn": [[8.926, 6.803, 5.557], [9.104, 3.364, 1.52], [4.572, 10.296, 7.918], [0.904, 5.659, 0.717], [2.037, 8.463, 10.623], [1.792, 9.14, 6.984], [1.458, 0.02, 9.636], [6.329, 8.056, 4.861], [6.227, 3.486, 4.886], [7.238, 9.667, 2.233], [9.482, 0.656, 7.829], [1.858, 10.368, 4.058], [10.078, 9.682, 5.079], [6.87, 4.356, 10.064], [2.964, 0.362, 1.751], [8.015, 1.121, 10.492], [7.123, 7.442, 10.54], [1.094, 2.574, 1.569]]}}, "structure_relaxed_by_dft": {"cubic_cell_side_angstrom": 10.794, "positions_angstrom": {"In": [[10.6, 2.7, 9.654], [4.152, 3.801, 7.463], [5.267, 9.943, 10.77], [1.634, 1.39, 6.627], [6.793, 2.038, 7.587], [6.787, 5.747, 7.404], [1.053, 6.767, 4.133], [9.934, 8.935, 9.972], [5.92, 2.218, 1.906], [3.937, 8.502, 2.731], [10.234, 10.738, 1.818], [9.318, 7.358, 2.373], [7.661, 0.494, 4.875], [4.145, 5.95, 10.122], [7.462, 9.204, 7.805], [4.652, 0.652, 5.095]], "O": [[8.411, 5.063, 8.874], [2.689, 4.378, 6.098], [6.071, 6.175, 9.461], [10.645, 6.814, 10.207], [7.305, 7.547, 6.483], [3.473, 0.089, 9.556], [3.457, 9.417, 0.91], [1.212, 8.983, 8.784], [3.254, 10.582, 6.56], [6.127, 3.923, 8.21], [0.858, 10.382, 5.695], [1.974, 8.473, 3.351], [5.132, 2.452, 6.175], [0.421, 1.126, 8.361], [4.381, 3.528, 3.384], [6.231, 0.092, 6.801], [10.055, 7.852, 4.411], [8.274, 4.927, 5.887], [2.917, 2.25, 8.154], [1.628, 3.816, 2.945], [3.734, 10.536, 3.467], [3.617, 6.01, 7.939], [2.649, 2.081, 4.9], [4.539, 7.898, 5.975], [1.819, 1.935, 10.61], [8.57, 10.37, 9.257], [10.636, 2.503, 5.986], [0.657, 9.808, 0.352], [5.218, 5.299, 5.915], [0.178, 6.239, 2.328], [9.1, 10.6, 3.53], [5.444, 1.639, 9.416], [5.665, 9.094, 8.943], [10.71, 5.018, 4.961], [6.67, 0.361, 0.994], [4.096, 1.734, 0.991], [8.476, 7.681, 9.114], [2.992, 5.801, 4.266], [8.805, 10.254, 6.425], [1.203, 0.825, 2.557], [6.193, 1.675, 3.842], [8.958, 9.044, 1.225], [7.861, 6.138, 1.188], [6.753, 4.501, 3.262], [8.567, 2.181, 8.795], [0.249, 4.53, 8.599], [1.95, 7.315, 6.108], [5.155, 7.017, 3.417], [9.667, 1.562, 0.624], [5.215, 5.479, 1.163], [3.886, 3.86, 9.916], [6.389, 9.763, 4.064], [9.304, 3.188, 3.44], [10.742, 3.941, 0.592], [2.518, 6.645, 0.265], [7.628, 7.088, 3.581], [6.1, 8.317, 1.172], [10.128, 6.825, 7.189], [7.296, 3.171, 0.665], [7.964, 2.437, 5.762]], "W": [[3.577, 6.41, 6.132], [3.695, 2.021, 9.903], [6.405, 6.02, 2.409], [2.861, 3.803, 4.218], [9.958, 5.972, 8.717], [9.54, 3.663, 5.155]], "Zn": [[8.9, 6.781, 5.498], [9.066, 3.377, 1.51], [4.54, 10.231, 7.882], [0.93, 5.626, 0.71], [2.024, 8.429, 10.616], [1.76, 9.099, 6.945], [1.472, 0.025, 9.604], [6.288, 8.039, 4.873], [6.214, 3.507, 4.882], [7.239, 9.641, 2.274], [9.451, 0.661, 7.774], [1.838, 10.304, 4.046], [10.018, 9.642, 5.032], [6.862, 4.357, 10.039], [2.891, 0.356, 1.727], [7.959, 1.131, 10.451], [7.14, 7.434, 10.521], [1.051, 2.56, 1.583]]}}, "run_times": ["melt and quench on the learned potential PET-MAD-S 1.6 (with VASP's single points, to correct its pressure), 6 runs (99 to 104 atoms): 2,214 to 6,731 s each on 16 vCPUs (AMD EPYC, Intel Xeon).", "r²SCAN+rVV10 relaxation in VASP, 6 runs (99 to 104 atoms): 1,988 to 5,822 s each on 16 vCPUs (AMD EPYC, Intel Xeon).", "r²SCAN response to a field in VASP, 4 runs (99 to 104 atoms): 1,500 to 3,388 s each on 16 vCPUs (AMD EPYC, Intel Xeon).", "r²SCAN+rVV10 force constants in VASP, 4 runs (99 to 104 atoms): 1,430 to 2,300 s each on 16 vCPUs (AMD EPYC).", "r²SCAN+rVV10 elastic constants in VASP, 6 runs (99 to 104 atoms): 2,301 to 4,635 s each on 16 vCPUs (AMD EPYC, Intel Xeon).", "HSE06 levels in VASP, 4 runs (99 to 104 atoms): 201 to 345 s each on 16 vCPUs (Intel Xeon).", "r²SCAN optical spectrum in VASP, 4 runs (99 to 104 atoms): 1,492 to 3,108 s each on 16 vCPUs (AMD EPYC)."]}